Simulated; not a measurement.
{"formula": "Hg0.114Cd0.886Te", "space_group": "F-43m", "property": "random alloy", "of": {"alloy": "Hg1-xCdxTe", "x": 0.886}, "method": {"name": "r²SCAN+rVV10 on a special quasirandom cell of 70 atoms, at 0 K and without the entropy of mixing; the gap is HSE06's without spin–orbit coupling, self-consistent on one k-point, plus what a dense mesh adds in the end members, and with degenerate band edges averaged", "program": "The DFT code, and icet 4.0 for the arrangement", "known_error": "In our tests on 14 alloys of tetrahedral semiconductors, the gap (with spin–orbit coupling, where that was calculated) was on average 0.2 eV narrower than the measured one (mostly at low temperature); and six alloys' interaction parameters lay on average 0.03 eV from those fitted to phase diagrams, usually above."}, "notes": ["The gap with spin–orbit coupling is HSE06's, less the 0.26 eV that the coupling takes from the end members' gaps in r²SCAN+rVV10, in proportion.", "HgTe's gap counts as negative, since its bands are inverted.", "The cell holds only 4 Hg atoms, so it is a rough stand-in for a random alloy, above all for the bowing.", "The distances are means over each shared site's 4 nearest atoms.", "The formation energy is relative to hcp Cd, solid Hg and trigonal Te.", "Our list of phases has no other structure of this formula, so none was compared."], "values": {"band_gap_eV": 1.36, "band_gap_with_spin_orbit_eV": 1.1, "gap_type": "direct", "valence_top_at": "Γ", "conduction_bottom_at": "Γ", "bowing_at_this_x_eV": 0.26, "end_members_gaps_in_this_structure_eV": {"HgTe": -0.09, "CdTe": 1.57}, "mixing_energy_meV_per_atom": 1.5, "interaction_parameter_eV_per_shared_site": 0.029, "formation_energy_eV_per_atom": -0.475, "density_g_per_cm3": 6.0, "volume_Å3_per_atom": 34.62, "volume_above_vegards_law_percent": -0.1, "mean_nearest_neighbour_distances_Å": {"Hg–Te": 2.83, "Cd–Te": 2.82}}, "structure": {"cell": {"a": 6.518}, "sites": [[{"Hg": 0.114, "Cd": 0.886}, "4a", 0, 0, 0], ["Te", "4c", 0.25, 0.25, 0.25]], "relaxed_in": "r²SCAN+rVV10", "starting_structure": "one between the relaxed HgTe and CdTe, both begun in the structure of HgTe, which is a measured one from the Crystallography Open Database"}, "ground_state": {"method": "r²SCAN+rVV10", "program": "dft", "energy_above_hull_meV_per_atom": 1}, "notes_on_the_results": {"notes": ["The structure is the supercell's average, in HgTe's symmetry, and the atoms lie up to 0.02 Å from its sites. A learned potential took the relaxation's first steps, and DFT finished it."]}, "run_times": {"this_property": ["r²SCAN+rVV10 single point, 8 runs (2 atoms): from 2 s (8×8×8 k-mesh) to 38 s (9×9×9 k-mesh, spin-polarised, light settings) on 4 vCPUs, summing to 88 s.", "r²SCAN+rVV10 relaxation, 3 runs (2 atoms): from 6 s (5×5×5 k-mesh, 5 steps) to 98 s (11×11×11 k-mesh, 7 steps) on 4 vCPUs, summing to 2.0 min.", "r²SCAN+rVV10 relaxation (70 atoms, 2×2×2 k-mesh, 4 steps): 24 min on 16 vCPUs (AMD EPYC).", "r²SCAN+rVV10 single point with band energies, 7 runs (2 atoms): from 2 s (5×5×5 k-mesh, bands at 2 k-points) to 19 s (9×9×9 k-mesh, bands at 108 k-points) on 4 vCPUs, summing to 51 s.", "r²SCAN+rVV10 single point with band energies (70 atoms, 1 k-point, bands at 1 k-point): 97 s on 16 vCPUs (AMD EPYC).", "r²SCAN+rVV10 single point with density of states (2 atoms, 2,000 k-points): 17 s on 4 vCPUs (Intel Xeon).", "r²SCAN+rVV10+SOC single point with density of states (2 atoms, 2,000 k-points): 9 s on 16 vCPUs (Intel Xeon).", "r²SCAN+rVV10+SOC single point with band energies, 3 runs (2 atoms): from 13 s (35 k-points, bands at 1 k-point) to 50 s (2,000 k-points, bands at 8 k-points) on 4 vCPUs (Intel Xeon), summing to 77 s.", "The learned potential PET-MAD, relaxations of the shaken end members, with the choice of their supercell (70 atoms): 30 s on 4 vCPUs (Intel Xeon).", "HSE06 single point with band energies, 4 runs (2 atoms, bands at 1 k-point): from 8 s to 21 s (both of those: 6×6×6 k-mesh) on 16 vCPUs, summing to 57 s.", "icet and the learned potential PET-MAD, search for a special quasirandom structure, and its relaxation to start DFT from (70 atoms): 12 s on 4 vCPUs (AMD EPYC).", "HSE06 single point with unfolded bands (70 atoms, 1 k-point, bands at 1 k-point): 10 min on 32 vCPUs (AMD EPYC).", "Together these used 13 vCPU-hours.", "Of these, the runs added for a random alloy's supercell used 13 vCPU-hours.", "Its runs, timed or not, include those on its pure end members."]}}